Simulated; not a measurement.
{"formula": "C17H18OS2", "space_group": "Iba2", "property": "refractive index and optical absorption", "method": {"name": "r²SCAN+rVV10 by independent particles, moved to HSE06's gap, without excitons, local fields, phonons or spin–orbit coupling", "program": "dft", "known_error": "In our tests on three crystals of molecules or rare-gas atoms the refractive index was 6 to 9% too high, partly because their relaxed cells are denser than the measured ones."}, "notes": ["The onsets rest on HSE06's gap, which is too narrow in such crystals, and leave out excitons, which lower a real edge and so take back much of that error, or reverse it. In our two tests, that gap lay 0.3 and 0.4 eV above the measured edge of absorption.", "Coordinates of k are in the reciprocal axes of the conventional cell.", "The remaining notes are on the crystal's structure and ground state.", "In a crystal of molecules, the gap in r²SCAN+rVV10 was typically 35 to 45% narrower than by G₀W₀ in our tests."], "values": {"refractive_index_at_long_wavelengths": 1.76, "electronic_permittivity": 3.08, "refractive_index_at_589_nm": 1.79, "refractive_index_at_589_nm_by_polarisation": {"along a": 1.73, "along b": 1.83, "along c": 1.82}, "birefringence_at_long_wavelengths": 0.089, "birefringence_at_589_nm": 0.098, "abbe_number": 28, "onset_of_direct_absorption_at_1_per_μm_eV": 4.56, "onset_above_band_gap_eV": 0.19, "onset_of_direct_absorption_at_10_per_μm_eV": 4.89, "direct_absorption_at_589_nm_per_μm": 0, "efficiency_of_an_ideal_solar_cell_0.5_μm_thick_by_direct_absorption_percent": 0.0}, "structure": {"cell": {"a": 8.242, "b": 18.806, "c": 9.752}, "sites": [["C", "4a", 0, 0, 0], ["C", "8c", 0.0258, 0.0676, 0.0803], ["C", "8c", 0.0727, 0.4029, 0.7712], ["C", "8c", 0.0817, 0.3317, 0.7331], ["C", "8c", 0.1154, 0.1248, 0.0028], ["C", "8c", 0.1478, 0.4262, 0.8907], ["C", "8c", 0.1686, 0.2838, 0.8132], ["C", "8c", 0.2329, 0.378, 0.9727], ["C", "8c", 0.2561, 0.1932, 0.4328], ["H", "8c", 0.0062, 0.4402, 0.7078], ["H", "8c", 0.0216, 0.3139, 0.6403], ["H", "8c", 0.0557, 0.1363, 0.9056], ["H", "8c", 0.0802, 0.0558, 0.1798], ["H", "8c", 0.122, 0.1732, 0.0638], ["H", "8c", 0.1419, 0.4816, 0.9204], ["H", "8c", 0.1778, 0.2285, 0.7824], ["H", "8c", 0.1887, 0.2303, 0.496], ["H", "8c", 0.2391, 0.1072, 0.9797], ["O", "4a", 0, 0, 0.375], ["S", "8c", 0.182, 0.0938, 0.6309]], "relaxed_in": "r²SCAN+rVV10", "starting_structure": "a measured one from the Crystallography Open Database"}, "ground_state": {"method": "r²SCAN+rVV10", "program": "dft", "energy_above_hull_meV_per_atom": 147, "magnetic_order": "none"}, "notes_on_the_results": {"notes": ["Every transition is moved up by 1.08 eV, which makes the least direct gap 4.37 eV, as in HSE06. That is also its band gap.", "The transition across r²SCAN+rVV10's least direct gap, at a point near k = (0.46, 0, 0), is weak: its Kane energy 2|p|²/m is 0.05 eV, as a mean over polarisations (0.00 along a, 0.00 along b and 0.16 along c). The first transition at that point whose mean Kane energy is 1 eV or more lies 1.32 eV higher.", "Some polarisation reaches 1 per μm at 4.38 eV, and at 4.70 eV all of them do, a spread of 0.32 eV. By axis, it is first reached at 4.70 eV along a, 4.62 eV along b and 4.38 eV along c.", "Up to 11 eV, the mean ε₂, smoothed by 0.1 eV, has peaks of 0.90 at 4.9 eV, 4.8 at 6.5 eV and 1.8 at 7.9 eV."]}, "run_times": {"this_property": ["HSE06 single point with band energies (76 atoms, 9 k-points, bands at 9 k-points): 2.2 min on 16 vCPUs (Intel Xeon).", "r²SCAN+rVV10 single point with independent-particle optics (76 atoms, 24 k-points, 12-point k-mesh for the optics, 287 bands, k·p interpolation between the k-points): 59 s on 16 vCPUs (Intel Xeon).", "r²SCAN+rVV10 single point with independent-particle optics (76 atoms, 24 k-points, 1 k-point for the optics, 106 empty bands): 78 s on 16 vCPUs (Intel Xeon).", "Together these used 72 vCPU-minutes."]}}